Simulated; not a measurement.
{"formula": "LiO2", "space_group": "Pbca", "property": "Bader charges", "method": {"name": "r²SCAN, with Bader's analysis of the density", "program": "our DFT code", "known_error": "In our tests on over 100 crystals, our DFT code's and VASP's mean charges of an element differed by 0.01 e in the median, and by about 0.3 e at most, in perchlorates, where our DFT code's match a calculation with all the electrons."}, "notes": ["A Bader charge is not an oxidation state: in a salt it's usually smaller, and in an alloy it also counts how the atoms share the space.", "Our own script averages the atoms' charges, and gives any maximum of the density on a bond between two like atoms of a non-metal or metalloid to those atoms."], "caution": "The crystal's structure or ground state is in some doubt; see the notes after the results.", "values": {"mean_charges_e": {"Li": 0.91, "O": -0.45}, "mean_basin_volumes_Å3": {"Li": 3.1, "O": 12.5}}, "structure": {"cell": {"a": 5.138, "b": 5.957, "c": 7.368}, "sites": [["Li", "8c", 0.0873, 0.2008, 0.12], ["O", "8c", 0.0888, -0.0059, 0.3374], ["O", "8c", 0.242, 0.0402, 0.4774]], "relaxed_in": "r²SCAN", "starting_structure": "a guess, made by putting other elements into another crystal's structure, and relaxing or resizing it with learned potentials"}, "ground_state": {"method": "r²SCAN", "program": "our DFT code", "energy_above_hull_meV_per_atom": 97, "magnetic_order": "none"}, "notes_on_the_results": {"notes": ["The remaining notes are on the crystal's structure and ground state.", "Another structure of this formula, one from the Materials Project in space group Pnnm, lies 56 meV per atom below the crystal.", "At its size, the gap in r²SCAN is typically 20 to 40% too narrow, by our tests, and can be under half the real one."]}, "run_times": {"this_property": ["Our DFT code, r²SCAN single point with Bader charges (24 atoms, 180 k-points): 18 s on 4 vCPUs (AMD EPYC)."]}}